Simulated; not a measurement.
{"formula": "SrLaON", "space_group": "P4/mmm", "property": "elastic stiffness", "method": {"name": "r²SCAN, from the stresses under strains of about 1% with the atoms relaxed, at 0 K", "program": "dft", "known_error": "In our tests of r²SCAN on semiconductors and insulators without moments, the bulk modulus was typically 6% from the measured one (167 crystals), and the shear modulus 4%, mostly too high (57)."}, "notes": ["The constants are the independent ones, in Voigt's notation, with x along a and y in the plane of a and b.", "The first three moduli are a polycrystal's, as Hill's means of Reuss's and Voigt's bounds, and they give the sound speeds and the Debye temperature. The hydrostatic bulk modulus is a single crystal's, in the limit of zero pressure. The minimum conductivity is Cahill's estimate of what vibrations alone would carry in the same solid fully disordered, at high temperature, and isn't the crystal's.", "An elastically stable crystal can still have unstable vibrations."], "structure": {"cell": {"a": 3.692, "c": 5.273}, "sites": [["Sr", "1a", 0, 0, 0], ["La", "1d", 0.5, 0.5, 0.5], ["O", "1c", 0.5, 0.5, 0], ["N", "1b", 0, 0, 0.5]], "relaxed_in": "r²SCAN", "starting_structure": "a calculated one from the Open Quantum Materials Database"}, "values": {"bulk_modulus_GPa": 112, "shear_modulus_GPa": 66.4, "young_modulus_GPa": 166, "poisson_ratio": 0.25, "elastically_stable": true, "elastic_constants_GPa": {"C11": 209, "C12": 75.9, "C13": 61.8, "C33": 194, "C44": 64.6, "C66": 65.1}, "density_g_per_cm3": 5.93, "hydrostatic_bulk_modulus_GPa": 112, "bulk_modulus_bounds_GPa": [112, 112], "shear_modulus_bounds_GPa": [66.3, 66.4], "universal_anisotropy_index": 0.01, "bulk_over_shear_modulus": 1.69, "young_moduli_along_x_y_z_GPa": [173, 173, 167], "linear_compressibilities_along_x_y_z_per_TPa": [2.77, 2.77, 3.39], "longitudinal_sound_speed_km_per_s": 5.82, "transverse_sound_speed_km_per_s": 3.35, "mean_sound_speed_km_per_s": 3.72, "debye_temperature_K": 422, "minimum_lattice_thermal_conductivity_W_per_m_K": 1.0}, "ground_state": {"method": "r²SCAN", "program": "dft", "energy_above_hull_meV_per_atom": 41, "magnetic_order": "none"}, "notes_on_the_results": {"notes": ["The remaining notes are on the crystal's structure and ground state.", "At its size, the gap in r²SCAN is typically 20 to 40% too narrow, by our tests, and can be under half the real one."]}, "run_times": {"this_property": ["r²SCAN relaxation in a fixed cell for the elastic constants, 2 runs (4 atoms, 720 k-points, 1 step): 8 to 10 s each on 16 vCPUs (Intel Xeon).", "r²SCAN relaxation in a fixed cell for the elastic constants, 2 runs (4 atoms, 720 k-points, 1 step): 19 to 20 s each on 4 vCPUs (Intel Xeon).", "Together these used 7.4 vCPU-minutes."]}}